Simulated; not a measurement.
{"formula": "KNaAs2O6", "space_group": "C2/c", "property": "band gap", "method": {"name": "HSE06, without phonons or spin–orbit coupling, but for the values that name the coupling", "program": "dft", "known_error": "In our tests on crystals other than halides to which it gave 4 to 6 eV, HSE06 missed 14 measured band gaps by 0.4 eV on average, nearly always too narrow, and 28 edges of absorption by as much, either way."}, "notes": ["Coordinates of k are in the reciprocal axes of the conventional cell."], "values": {"band_gap_eV": 4.97, "gap_type": "indirect", "valence_top_at": "zone-boundary point k = (0, 1, 0)", "conduction_bottom_at": "Γ", "least_direct_gap_eV": 5.04, "least_direct_gap_at": "Γ", "band_gap_with_spin_orbit_eV": 4.97}, "structure": {"cell": {"a": 10.882, "b": 11.253, "c": 4.894, "beta": 93.63}, "sites": [["K", "4e", 0, 0.107, 0.25], ["Na", "4e", 0, 0.7048, 0.25], ["As", "8f", 0.2183, 0.4116, 0.2562], ["O", "8f", 0.1252, 0.3049, 0.1557], ["O", "8f", 0.1314, 0.1028, 0.7385], ["O", "8f", 0.1733, 0.4528, 0.5868]], "relaxed_in": "r²SCAN", "starting_structure": "a calculated one from the Alexandria database"}, "ground_state": {"method": "r²SCAN", "program": "dft", "energy_above_hull_meV_per_atom": 29, "band_gap_eV": 3.77, "magnetic_order": "none"}, "notes_on_the_results": {"notes": ["Spin–orbit coupling doesn't change the gap in r²SCAN on this structure, and so is taken not to change HSE06's."]}, "run_times": {"this_property": ["HSE06 single point (20 atoms, 16 k-points): 14 s on 16 vCPUs (Intel Xeon).", "r²SCAN+SOC single point with band energies (20 atoms, 30 k-points, with a search for the band edges over many further k-points): 27 s on 16 vCPUs (Intel Xeon).", "Together these used 11 vCPU-minutes.", "Of these, the runs added for a study of the band edges with spin–orbit coupling (methods run: r²SCAN+SOC) used 7.2 vCPU-minutes.", "A calculation may also rest on runs that weren't added for it."]}}